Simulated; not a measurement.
{"formula": "Sr2RuPdN", "space_group": "P4/mmm", "property": "orbital make-up of the electronic states", "method": {"name": "r²SCAN, with Löwdin's projections of the states", "program": "our DFT code", "known_error": "In our tests on 61 crystals, our DFT code and VASP agreed within 0.05 eV on a centre and 1 point on a share nine times in ten, but another choice of orbitals often changes a share by 10 to 60% of itself, and typically moves a centre by 0.1 eV, or by 0.3 for an early metal's d and 0.7 for a metal's p."}, "notes": ["Our DFT code projects the states on free atoms' orbitals, made orthogonal by Löwdin's method, and our own script averages over energy, so counts and shares are approximate.", "A shell's centre is the mean energy of the middle 80% of its filled states, over all its element's atoms, and its marks are the means around their 10% and 90% points. Its count includes its share of the bonds, so a formally empty shell has one too.", "What a shell has below the lowest energy that is counted, as in the 2s bands of N, O and F, is left out, so its count can be short.", "Energies are from the Fermi level, and states are counted down to −12 eV. A shell may have gaps between its marks, so its centre is a mean and needn't be a level. Weight in a distant band can pull a mark far out, and the centre too.", "Densities of states are of both spins, and are converged to about 5%, except beside narrow peaks and in dips. Those at the Fermi level are averaged over about 0.1 eV, so beside a steep edge they take in its tail.", "The rest of the states lies in shells that aren't named, such as most elements' outer s, or in no orbital, as between the atoms. Most metals' empty p shells aren't projected on, so their neighbours' counts and shares take in part of that weight.", "The empty d shell of Sr is projected on for the shares, and not for the counts.", "The d shell of Sr is wide enough to take in part of the neighbours' states, so its weight at the Fermi level can be too high."], "structure": {"cell": {"a": 5.339, "c": 3.762}, "sites": [["Sr", "2e", 0, 0.5, 0.5], ["Ru", "1a", 0, 0, 0], ["Pd", "1c", 0.5, 0.5, 0], ["N", "1b", 0, 0, 0.5]], "relaxed_in": "r²SCAN", "starting_structure": "a calculated one from the Alexandria database"}, "values": {"filled_shells": {"Ru 4d": {"electrons_per_atom": 7.2, "centre_eV": -1.83, "lower_mark_eV": -5.1, "upper_mark_eV": -0.6}, "Pd 4d": {"electrons_per_atom": 9.7, "centre_eV": -2.05, "lower_mark_eV": -2.4, "upper_mark_eV": -1.4}, "N 2p": {"electrons_per_atom": 4.2, "centre_eV": -4.19, "lower_mark_eV": -6.1, "upper_mark_eV": -1.9}}, "states_at_the_fermi_level_per_eV_per_atom": 0.58, "mean_states_per_eV_per_atom_in_ranges_from_the_fermi_level": {"−1.5 to 0 eV": 0.99, "−0.3 to 0 eV": 0.55, "0 to 0.3 eV": 0.45, "0 to 1.5 eV": 0.37}, "shares_at_the_fermi_level_percent": {"Ru 4d": 37, "Sr 4d": 28, "Pd 4d": 10, "N 2p": 7, "the rest": 18}, "states_at_the_fermi_level_per_eV_per_atom_of_its_element": {"Sr 4d": 0.4, "Ru 4d": 1.07, "Pd 4d": 0.28, "N 2p": 0.21}}, "ground_state": {"method": "r²SCAN", "program": "our DFT code", "energy_above_hull_meV_per_atom": 118, "magnetic_order": "none"}, "notes_on_the_results": {"notes": ["Within 1.5 eV of the Fermi level the density of states, per eV and atom and averaged over about 0.1 eV, is highest (2.17) at −1.15 eV. It stays above half of that from −1.43 to −0.93 eV. Within 1.5 eV of the Fermi level it is lowest (0.32) at +0.50 eV."]}, "run_times": {"this_property": ["Our DFT code, r²SCAN single point with density of states, 2 runs (5 atoms, 490 k-points, 2,592-point k-mesh for the density of states): 22 to 23 s each on 4 vCPUs (AMD EPYC).", "Of these, the runs added for the analysis of the shells (methods run: r²SCAN) used 92 vCPU-seconds.", "Of these, the runs added for the analysis of the Fermi level (methods run: r²SCAN) used 88 vCPU-seconds.", "A calculation may also rest on runs that weren't added for it."]}}